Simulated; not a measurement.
{"formula": "CoTi2S4", "space_group": "C2/m", "property": "electric field gradients and quadrupole couplings", "method": {"name": "r²SCAN", "program": "dft", "known_error": "In our tests on 74 crystals, none a known magnet or with a U, 83 quadrupole couplings lay typically 10% from the measured ones, but small ones can be far off, and in four salts with nearly degenerate d orbitals Fe's Mössbauer splittings were mostly 1.6 to 3 times too large."}, "notes": ["The gradients are for atoms at rest. Vzz is the tensor's principal value of largest size. A coupling is the size of eQVzz/h, for the isotope's tabulated quadrupole moment Q (Stone, IAEA, INDC(NDS)-0833, 2021). A site's number counts its element's sites in the structure's order.", "The gradients are those of the magnetic state, whose order, uneven filling of the orbitals or slight distortion can give a site a gradient or an asymmetry that the structure's symmetry forbids. Where it makes a site's atoms differ, the largest is given. An NQR line leaves out the hyperfine field of that order, which would split it.", "The remaining notes are on the crystal's structure and ground state.", "Without a U, r²SCAN can turn an insulating sulfide or selenide with moments into a metal, as r²SCAN did GaV₄S₈ in our tests, though most such metals had no gap in HSE06 either.", "r²SCAN can give a metal moments that are too large, or that the real one lacks, and can choose the wrong order."], "caution": "Some of these results are doubtful; see the notes after them.", "values": {"sites": {"Co": {"Vzz_1e21_V_per_m2": 2.0, "asymmetry": 0.04, "Vzz_axis": "at 65° to its shortest bond (to S)", "isotope": "59Co", "quadrupole_coupling_size_MHz": 20.3, "highest_NQR_line_MHz": 4.34}, "Ti": {"Vzz_1e21_V_per_m2": -2.44, "asymmetry": 0.14, "isotope": "49Ti", "quadrupole_coupling_size_MHz": 14.6, "highest_NQR_line_MHz": 3.12}, "S1": {"Vzz_1e21_V_per_m2": 2.41, "asymmetry": 0.16, "isotope": "33S", "quadrupole_coupling_size_MHz": 4.04, "highest_NQR_line_MHz": 2.03}, "S2": {"Vzz_1e21_V_per_m2": -2.68, "asymmetry": 0.1, "isotope": "33S", "quadrupole_coupling_size_MHz": 4.5, "highest_NQR_line_MHz": 2.25}}}, "structure": {"cell": {"a": 12.761, "b": 3.414, "c": 5.905, "beta": 117.48}, "sites": [["Co", "2a", 0, 0, 0], ["Ti", "4i", 0.254, 0, 0.2432], ["S", "4i", 0.1194, 0, 0.7906], ["S", "4i", 0.375, 0, 0.7107]], "relaxed_in": "r²SCAN", "starting_structure": "a calculated one from the Materials Project"}, "ground_state": {"method": "r²SCAN", "program": "dft", "energy_above_hull_meV_per_atom": 0, "magnetic_order": "antiferromagnetic"}, "notes_on_the_results": {"notes": ["By Löwdin's projections, Co's d orbitals hold 7.76 electrons, and dxy + dx²−y² − (dxz + dyz)/2 − dz² is +0.09, with z along the axis of Vzz. These counts move charge from anions to cations, so they compare only between sites with like neighbours, and to about 0.03 electron. A positive imbalance makes Vzz more positive, but uneven p orbitals, which aren't counted, often outweigh it.", "At Ti, S1 and S2, a coarser mesh of k-points may change the gradient by up to a quarter, or by 0.04 × 10²¹ V/m² where it is small."]}, "run_times": {"this_property": ["r²SCAN single point with electric field gradients, 2 runs (14 atoms, spin-polarised): 30 s (448 k-points) and 65 s (900 k-points) on 16 vCPUs (AMD EPYC).", "r²SCAN single point (14 atoms, 512 k-points, spin-polarised): 39 s on 16 vCPUs (AMD EPYC).", "Together these used 36 vCPU-minutes."]}}